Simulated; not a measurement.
{"formula": "K5NpS6", "space_group": "C2/m", "property": "band gap", "method": {"name": "HSE06, without phonons or spin–orbit coupling, but for the values that name the coupling", "program": "dft", "known_error": "In our three tests on gaps that end in an empty f level, HSE06 without spin–orbit coupling lay 0 to 1.1 eV above the measured optical gap."}, "notes": ["The change that spin–orbit coupling makes to the gap is from HSE06 made self-consistent with it.", "Coordinates of k are in the reciprocal axes of the conventional cell."], "values": {"band_gap_eV": 1.83, "gap_type": "direct", "valence_top_at": "zone-boundary point k = (0.5, 0.5, −0.5)", "conduction_bottom_at": "zone-boundary point k = (0.5, 0.5, −0.5)", "least_direct_gap_eV": 1.83, "band_gap_with_spin_orbit_eV": 1.46, "gap_type_with_spin_orbit": "indirect", "least_direct_gap_with_spin_orbit_eV": 1.53}, "structure": {"cell": {"a": 7.58, "b": 12.957, "c": 7.393, "beta": 110.25}, "sites": [["K", "2a", 0, 0, 0], ["K", "4g", 0, 0.3223, 0], ["K", "4h", 0, 0.1647, 0.5], ["Np", "2d", 0, 0.5, 0.5], ["S", "4i", 0.3033, 0, 0.7095], ["S", "8j", 0.2069, 0.3622, 0.71]], "relaxed_in": "r²SCAN+rVV10", "starting_structure": "a calculated one from the Alexandria database"}, "ground_state": {"method": "r²SCAN+rVV10", "program": "dft", "energy_above_hull_meV_per_atom": 122, "band_gap_eV": 0.56, "band_gap_with_spin_orbit_eV": 0.4, "magnetic_order": "none"}, "notes_on_the_results": {"notes": ["The conduction bands are as low at the zone-boundary point k = (0, 1, 0.5), to within 0.01 eV.", "The coupling changes the ground state's gap by at most a third, and on average narrows its direct gaps by under a third of the least one, so the bands are taken not to be inverted by it."]}, "run_times": {"this_property": ["HSE06 single point with band energies (12 atoms, 60 k-points, bands at 4 k-points): 1.9 min on 32 vCPUs (Intel Xeon).", "HSE06 single point with band energies, 2 runs (12 atoms): 50 s (18 k-points, bands at 4 k-points) and 89 s (3×3×3 k-mesh, bands at 5 k-points) on 16 vCPUs (Intel Xeon).", "HSE06+SOC single point with band energies (12 atoms, 3×3×3 k-mesh, bands at 3 k-points): 12 min on 16 vCPUs (Intel Xeon).", "Together these used 4.7 vCPU-hours."]}}